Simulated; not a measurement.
{"formula": "Ba6PdPtAu", "space_group": "P-31c", "property": "Bader charges", "method": {"name": "r²SCAN, with Bader's analysis of the density", "program": "our DFT code", "known_error": "In our tests on over 100 crystals, our DFT code's and VASP's mean charges of an element differed by 0.01 e in the median, and by about 0.3 e at most, in perchlorates, where our DFT code's match a calculation with all the electrons."}, "notes": ["A Bader charge is not an oxidation state: in a salt it's usually smaller, and in an alloy it also counts how the atoms share the space.", "Our own script averages the atoms' charges, and gives any maximum of the density on a bond between two like atoms of a non-metal or metalloid to those atoms.", "Electrons between the atoms, as in an electride, count as an atom's unless the density has a maximum there.", "The values leave out spin–orbit coupling."], "values": {"mean_charges_e": {"Ba": 0.9, "Pd": -1.71, "Pt": -1.88, "Au": -1.71}, "mean_basin_volumes_Å3": {"Ba": 43.4, "Pd": 45.5, "Pt": 46.5, "Au": 55.2}, "electrons_outside_the_atoms_per_formula_unit": 0.07}, "structure": {"cell": {"a": 7.927, "c": 15.078}, "sites": [["Ba", "12i", 0.0037, 0.3416, 0.6322], ["Pd", "2c", "1/3", "2/3", 0.25], ["Pt", "2d", "2/3", "1/3", 0.25], ["Au", "2b", 0, 0, 0]], "relaxed_in": "r²SCAN", "starting_structure": "a calculated one from the Alexandria database"}, "ground_state": {"method": "r²SCAN", "program": "our DFT code", "energy_above_hull_meV_per_atom": 5, "magnetic_order": "none"}, "notes_on_the_results": {"notes": ["The density has maxima away from the nuclei, whose 0.07 electrons per formula unit belong to no atom."]}, "run_times": {"this_property": ["Our DFT code, r²SCAN single point with Bader charges (18 atoms, 150 k-points): 33 s on 16 vCPUs (AMD EPYC)."]}}